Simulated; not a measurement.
{"formula": "La2Ir3ZnAs4", "space_group": "P-4m2", "property": "Mössbauer parameters", "of": {"nucleus": "193Ir"}, "method": {"name": "r²SCAN", "program": "dft", "known_error": "These runs use's own PAW data, which differ from the ground state's."}, "notes": ["Spin–orbit coupling is left out, which can move the gradients at and beside Ir. In our tests it moved some heavy elements' by next to nothing, and Bi's in Bi₂Se₃ by over half."], "structure": {"cell": {"a": 4.385, "c": 9.915}, "sites": [["La", "2g", 0, 0.5, 0.2559], ["Ir", "1a", 0, 0, 0], ["Ir", "2g", 0, 0.5, 0.6132], ["Zn", "1b", 0.5, 0.5, 0], ["As", "1c", 0.5, 0.5, 0.5], ["As", "1d", 0, 0, 0.5], ["As", "2g", 0, 0.5, 0.8632]], "relaxed_in": "r²SCAN", "starting_structure": "a calculated one from the Alexandria database"}, "values": {"sites": {"Ir1": {"isomer_shift_mm_per_s": -1.14, "quadrupole_splitting_mm_per_s": -1.48, "Vzz_1e21_V_per_m2": -9.61, "asymmetry": 0, "Vzz_axis": "along c"}, "Ir2": {"isomer_shift_mm_per_s": 0.16, "quadrupole_splitting_mm_per_s": -1.33, "Vzz_1e21_V_per_m2": -8.51, "asymmetry": 0.3, "Vzz_axis": "along c (towards a neighbouring As)"}}, "mean_isomer_shift_mm_per_s": -0.27}, "ground_state": {"method": "r²SCAN", "program": "dft", "energy_above_hull_meV_per_atom": 97, "magnetic_order": "none"}, "notes_on_the_results": {"notes": ["The parameters are for atoms at rest. Velocities are for the γ ray of 73 keV. The splitting has the sign of eQVzz, for the ground level's tabulated quadrupole moment Q of +751 mb (Stone, IAEA, INDC(NDS)-0833, 2021). A site's number counts its element's sites in the structure's order.", "By Löwdin's projections in the DFT code, Ir1's d orbitals hold 8.26 electrons, and dxy + dx²−y² − (dxz + dyz)/2 − dz² is +0.08, with z along the axis of Vzz; Ir2's d orbitals hold 8.08 electrons, and dxy + dx²−y² − (dxz + dyz)/2 − dz² is −0.13, with z along the axis of Vzz. These counts move charge from anions to cations, so they compare only between sites with like neighbours, and to about 0.03 electron. A positive imbalance makes Vzz more positive, but uneven p orbitals, which aren't counted, often outweigh it.", "The isomer shift is against Ir metal, from the density at the nucleus by a straight line that is fitted to the measured shifts of 7 sites. So few sites make the known error itself unsure, and five of them are complex ions, which we calculated in salts of our own choice."]}, "run_times": {"this_property": ["r²SCAN single point with electric field gradients (10 atoms, 2,028 k-points): 2.3 min on 4 vCPUs (Intel Xeon).", "r²SCAN single point with electric field gradients on a coarser k-mesh as a check (10 atoms, 968 k-points): 66 s on 4 vCPUs (Intel Xeon).", "r²SCAN single point (10 atoms, 486 k-points): 45 s on 4 vCPUs (AMD EPYC).", "Together these used 16 vCPU-minutes."]}}